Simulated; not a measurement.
{"formula": "ZrCoZn3", "space_group": "P2_1/m", "property": "altermagnetism and spin splitting", "method": {"name": "r²SCAN", "program": "dft", "known_error": "Its classing of a given order agreed with a second analysis for all 137 antiferromagnets in our tests, so it is as sure as the calculated order and structure."}, "notes": ["In the calculated order, spins are opposed in half of the Co–Co pairs at 2.98 Å and in all at 4.03 Å. The real crystal's pattern can be another.", "The remaining notes are on the crystal's structure and ground state.", "r²SCAN puts the magnetic metals Cr, Fe and Co too low in energy beside many of their compounds, so one that has been made can seem unstable, most of all where that element is among its competing phases.", "r²SCAN can give a metal moments that are too large, or that the real one lacks, and can choose the wrong order."], "caution": "The crystal's structure or ground state is in some doubt; see the notes after the results.", "structure": {"cell": {"a": 6.182, "b": 4.032, "c": 6.215, "beta": 101.81}, "sites": [["Zr", "2e", 0.1628, 0.25, 0.2366], ["Co", "2e", 0.8182, 0.25, 0.4632], ["Zn", "2e", 0.1452, 0.25, 0.7644], ["Zn", "2e", 0.4957, 0.25, 0.6382], ["Zn", "2e", 0.6396, 0.25, 0.0579]], "relaxed_in": "r²SCAN", "starting_structure": "a calculated one from the Alexandria database"}, "values": {"is_altermagnet": false, "largest_spin_moment_within_a_sphere_μB": 1.49}, "ground_state": {"method": "r²SCAN", "program": "dft", "energy_above_hull_meV_per_atom": 88, "magnetic_order": "antiferromagnetic"}, "notes_on_the_results": {"notes": ["It isn't an altermagnet, since a translation takes one spin's atoms to the other's, which makes the two spins' bands the same at every k-point. None of the orders that were searched is one.", "The remaining notes are on the crystal's structure and ground state.", "In its magnetic order, a distortion strains the crystal by up to 0.4% and shifts atoms by up to 0.02 Å, which is averaged out in the structure that is given."]}}